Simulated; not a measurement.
{"formula": "Mo2AlGe3", "space_group": "P1", "property": "electric field gradients and quadrupole couplings", "method": {"name": "r²SCAN", "program": "dft", "known_error": "In our tests on 74 crystals, 83 quadrupole couplings of various elements lay typically 10% from the measured ones, and within 25% four times in five, though small ones can be far off."}, "notes": ["The gradients are for atoms at rest. Vzz is the tensor's principal value of largest size. A coupling is the size of eQVzz/h, for the isotope's tabulated quadrupole moment Q (Stone, IAEA, INDC(NDS)-0833, 2021). A site's number counts its element's sites in the structure's order."], "caution": "Some of these results are doubtful; see the notes after them.", "structure": {"cell": {"a": 4.816, "b": 4.818, "c": 13.39, "alpha": 90.01, "beta": 90.24, "gamma": 119.98}, "sites": [["Mo", "1a", 0, 0, 0], ["Mo", "1a", -0.0009, 0.9955, 0.4964], ["Mo", "1a", 0.4988, 0.4967, 0.3363], ["Mo", "1a", 0.5009, 0.4981, 0.8367], ["Mo", "1a", 0.9979, 0.4966, 0.6631], ["Mo", "1a", 0.998, 0.5002, 0.1666], ["Al", "1a", 0.171, 0.8308, 0.8322], ["Al", "1a", 0.6604, 0.8332, 0.1658], ["Al", "1a", 0.6638, 0.831, 0.6683], ["Ge", "1a", 0.1689, 0.8314, 0.332], ["Ge", "1a", 0.3263, 0.1607, 0.6694], ["Ge", "1a", 0.3324, 0.1709, 0.166], ["Ge", "1a", 0.3384, 0.6795, 0.9996], ["Ge", "1a", 0.3415, 0.6733, 0.5022], ["Ge", "1a", 0.6604, 0.3233, 0.5015], ["Ge", "1a", 0.6688, 0.331, 0.9993], ["Ge", "1a", 0.8246, 0.1583, 0.3311], ["Ge", "1a", 0.833, 0.1623, 0.8307]], "relaxed_in": "r²SCAN", "starting_structure": "a calculated one from the Materials Project"}, "values": {"sites": {"Mo1": {"Vzz_1e21_V_per_m2": -4.15, "asymmetry": 0.59, "isotope": "95Mo", "quadrupole_coupling_size_MHz": 2.21, "highest_NQR_line_MHz": 0.626}, "Mo2": {"Vzz_1e21_V_per_m2": -2.88, "asymmetry": 0.61, "isotope": "95Mo", "quadrupole_coupling_size_MHz": 1.53, "highest_NQR_line_MHz": 0.432}, "Mo3": {"Vzz_1e21_V_per_m2": -2.24, "asymmetry": 0.6, "isotope": "95Mo", "quadrupole_coupling_size_MHz": 1.19, "highest_NQR_line_MHz": 0.337}, "Mo4": {"Vzz_1e21_V_per_m2": -5.15, "asymmetry": 0.53, "isotope": "95Mo", "quadrupole_coupling_size_MHz": 2.74, "highest_NQR_line_MHz": 0.783}, "Mo5": {"Vzz_1e21_V_per_m2": -4.85, "asymmetry": 0.6, "isotope": "95Mo", "quadrupole_coupling_size_MHz": 2.58, "highest_NQR_line_MHz": 0.729}, "Mo6": {"Vzz_1e21_V_per_m2": 3.9, "asymmetry": 0.96, "isotope": "95Mo", "quadrupole_coupling_size_MHz": 2.07, "highest_NQR_line_MHz": 0.552}, "Al1": {"Vzz_1e21_V_per_m2": -1.77, "asymmetry": 0.51, "Vzz_axis": "at 73° to its shortest bond (to Ge)", "isotope": "27Al", "quadrupole_coupling_size_MHz": 6.26, "highest_NQR_line_MHz": 1.79}, "Al2": {"Vzz_1e21_V_per_m2": -1.58, "asymmetry": 0.46, "Vzz_axis": "at 67° to its shortest bond (to Ge)", "isotope": "27Al", "quadrupole_coupling_size_MHz": 5.62, "highest_NQR_line_MHz": 1.62}, "Al3": {"Vzz_1e21_V_per_m2": -1.66, "asymmetry": 0.44, "Vzz_axis": "at 74° to its shortest bond (to Ge)", "isotope": "27Al", "quadrupole_coupling_size_MHz": 5.88, "highest_NQR_line_MHz": 1.7}, "Ge1": {"Vzz_1e21_V_per_m2": -8.39, "asymmetry": 0.66, "isotope": "73Ge", "quadrupole_coupling_size_MHz": 39.8, "highest_NQR_line_MHz": 6.39}, "Ge2": {"Vzz_1e21_V_per_m2": 5.19, "asymmetry": 0.89, "isotope": "73Ge", "quadrupole_coupling_size_MHz": 24.6, "highest_NQR_line_MHz": 3.82}, "Ge3": {"Vzz_1e21_V_per_m2": 8.0, "asymmetry": 0.81, "isotope": "73Ge", "quadrupole_coupling_size_MHz": 37.9, "highest_NQR_line_MHz": 5.97}, "Ge4": {"Vzz_1e21_V_per_m2": -5.59, "asymmetry": 0.64, "isotope": "73Ge", "quadrupole_coupling_size_MHz": 26.5, "highest_NQR_line_MHz": 4.26}, "Ge5": {"Vzz_1e21_V_per_m2": -7.42, "asymmetry": 0.44, "isotope": "73Ge", "quadrupole_coupling_size_MHz": 35.2, "highest_NQR_line_MHz": 5.77}, "Ge6": {"Vzz_1e21_V_per_m2": -8.92, "asymmetry": 0.66, "isotope": "73Ge", "quadrupole_coupling_size_MHz": 42.3, "highest_NQR_line_MHz": 6.79}, "Ge7": {"Vzz_1e21_V_per_m2": -9.0, "asymmetry": 0.66, "isotope": "73Ge", "quadrupole_coupling_size_MHz": 42.7, "highest_NQR_line_MHz": 6.86}, "Ge8": {"Vzz_1e21_V_per_m2": -6.72, "asymmetry": 0.43, "isotope": "73Ge", "quadrupole_coupling_size_MHz": 31.9, "highest_NQR_line_MHz": 5.23}, "Ge9": {"Vzz_1e21_V_per_m2": 5.56, "asymmetry": 0.99, "isotope": "73Ge", "quadrupole_coupling_size_MHz": 26.4, "highest_NQR_line_MHz": 4.02}}}, "ground_state": {"method": "r²SCAN", "program": "dft", "energy_above_hull_meV_per_atom": 16, "magnetic_order": "none"}, "notes_on_the_results": {"notes": ["By Löwdin's projections, Al1's p orbital along the axis of Vzz holds 0.77 electrons, and the two across it 0.67 each on average; Al2's p orbital along the axis of Vzz holds 0.76 electrons, and the two across it 0.68 each on average; Al3's p orbital along the axis of Vzz holds 0.77 electrons, and the two across it 0.68 each on average. These counts move charge from anions to cations, so they compare only between sites with like neighbours, and to about 0.03 electron. In our tests an imbalance of under 0.2 electron followed the gradient poorly.", "At Mo1, Mo2, Mo3, Mo4, Mo5, Mo6, Ge1, Ge2, Ge3, Ge4, Ge5, Ge6, Ge7, Ge8 and Ge9, a coarser mesh of k-points may change the gradient by up to a quarter, or by 0.04 × 10²¹ V/m² where it is small.", "Where the asymmetry is near 1, Vzz's sign and axis say little."]}, "run_times": {"this_property": ["r²SCAN single point with electric field gradients, 2 runs (18 atoms): 41 s (360 k-points) and 80 s (728 k-points) on 16 vCPUs (AMD EPYC).", "r²SCAN single point (18 atoms, 360 k-points): 1.8 min on 16 vCPUs (Intel Xeon).", "Together these used 60 vCPU-minutes."]}}